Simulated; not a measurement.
{"formula": "Zr6CrSn2", "space_group": "P-62m", "property": "magnetocrystalline anisotropy and orbital moments", "method": {"name": "r²SCAN with spin–orbit coupling, in the projected form, by second variation, summed by tetrahedra", "program": "dft", "known_error": "On 20 ferromagnetic metals in our tests, given their measured structures and orders, it had the measured easy direction for 16 and the anisotropy constant within a factor of two for 10, but another order can reverse its sign. r²SCAN has no unique form for spins that can tilt. On 60 random magnets with small cells, in the DFT code but with smearing, older PAW data and coarser k-meshes, the spin–orbit part in its multicollinear form, which we trust less, differed from the projected form's by a median of 21%, and had the other sign for 6. In the projected form, second variation came within 10% of self-consistent runs for 56 of the 58 of those that had both."}, "notes": ["The anisotropy is for 0 K, and includes the dipolar energy. We haven't tested the orbital moments against measurements.", "An element's sites are numbered as they come in the structure.", "The remaining notes are on the crystal's structure and ground state.", "r²SCAN puts the magnetic metals Cr, Fe and Co too low in energy beside many of their compounds, so one that has been made can seem unstable, most of all where that element is among its competing phases.", "r²SCAN can give a metal moments that are too large, or that the real one lacks, and can choose the wrong order."], "caution": "The crystal's structure or ground state is in some doubt; see the notes after the results.", "values": {"anisotropy_constant_MJ_per_m3": 0.076, "anisotropy_energy_meV_per_magnetic_atom": 0.095, "easy_axis": "b", "hard_axis": "c", "direction_is_clear_of_the_k_point_error": true, "orbital_moments_μB": {"spins along b": {"Zr1": -0.018, "Cr": -0.033}, "spins along [210]": {"Zr1": -0.017, "Cr": -0.034}}}, "structure": {"cell": {"a": 7.927, "c": 3.669}, "sites": [["Zr", "3f", 0.3932, 0, 0], ["Zr", "3g", 0.7493, 0, 0.5], ["Cr", "1a", 0, 0, 0], ["Sn", "2d", "1/3", "2/3", 0.5]], "relaxed_in": "r²SCAN", "starting_structure": "a calculated one from the Alexandria database"}, "ground_state": {"method": "r²SCAN", "program": "dft", "energy_above_hull_meV_per_atom": 48, "magnetic_order": "antiferromagnetic"}, "notes_on_the_results": {"notes": ["In the calculated order, spins are opposed in all of the Cr–Cr pairs at 3.67 Å. The real crystal's pattern can be another.", "Spin–orbit coupling is added to the collinear state by second variation. In r²SCAN the spin moments within atomic spheres are Zr1 ±0.41 and ±0.30; Cr ±2.75 μB. The magnetic atoms are taken to be those of Cr.", "The easiest direction is b. Spins along [210] cost 0.095 meV per magnetic atom more, and along c, the hardest, 0.165. The barrier between the first two is K = 0.076 MJ/m³, to within about 0.008 from the k-points and how they are summed. The order has less symmetry than the crystal, and this is for the domain whose spins are reversed by the shortest step along [110] and kept by that along b.", "In meV per magnetic atom, the energy along [210] less that along b is made of +0.074 from spin–orbit coupling in second variation with smearing, +0.019 from removing the smearing and +0.002 from the dipolar fields between the atoms (without a sample's shape). Half the change in each element's spin–orbit energy is Zr +0.030, Cr +0.000, Sn +0.046. That splits what two elements cause together equally between them, and would add up to the first part if second order were exact.", "Orbital moments are means over a site's atoms, projected on orthogonalised (Löwdin) atomic orbitals, in second variation, and positive where parallel to the atom's spin.", "The dipolar part is summed over the spin density of the run without spin–orbit coupling. It leaves out each atom's field on itself, taking an atom to be all the points that lie nearest to it.", "In its projected form, r²SCAN sees the spin density only along the direction that is being tested, so a tilt of the spins away from that direction has no exchange field.", "The finest k-mesh has 1,000 points. The directions' energies are summed on it by tetrahedra, which have no smearing but converge more slowly with the k-mesh. The density, the spin and orbital moments and the elements' shares have a Gaussian smearing of 0.1 eV. The PAW data and the cutoff, of 528 eV, are the defaults of the DFT code.", "The remaining notes are on the crystal's structure and ground state.", "A non-collinear magnetic order, of which none was calculated, is likely to be lower.", "Against the structure on which the magnetic orders were first compared, the lowest one's relaxation strains the crystal by up to 2.5% and shifts atoms by up to 0.06 Å."]}, "run_times": {"this_property": ["r²SCAN single point (18 atoms, 5×5×5 k-mesh, spin-polarised): 83 s on 8 vCPUs (Intel Xeon).", "NumPy and SciPy, dipolar sum over the spin density: 13 s on 8 vCPUs (Intel Xeon).", "r²SCAN single point with force-theorem magnetic anisotropy, continued from the converged state (18 atoms, 5×5×5 k-mesh, 10×10×10 k-mesh for the non-self-consistent bands, spin-polarised): 12 min on 8 vCPUs (Intel Xeon).", "Together these used 1.8 vCPU-hours."]}}